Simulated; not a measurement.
{"formula": "Zn2SnSe4", "space_group": "I-42m", "property": "Pockels effect", "method": {"name": "r²SCAN perturbation theory for χ⁽²⁾, the Raman tensors and the Born charges, and r²SCAN+rVV10 finite displacements for the vibrations at Γ, in a clamped cell at 0 K and at low optical frequency", "program": "The DFT code, with our own scripts for combining those by Veithen, Gonze and Ghosez's formula", "known_error": "In our tests on three crystals whose gaps in r²SCAN are under 1.5 eV, CdSe's r was 0.9 times the measured one, GaAs's 1.4 times, and CuCl's had the wrong sign."}, "notes": ["r is in Voigt's notation, with x, y and z along a, b and c. Symmetry gives the entries that aren't listed, and all change sign in the inverted crystal.", "Each largest value is over all polarisations of the light and directions of the field. The field's sense, which isn't given, is the one that makes r positive, and its parts' signs follow that.", "A field E changes the refractive index n by −n³rE/2.", "The values leave out spin–orbit coupling.", "The remaining notes are on the crystal's structure and ground state.", "The gap in r²SCAN+rVV10 is typically 20 to 30% too narrow, by our tests.", "With spin–orbit coupling a gap in r²SCAN+rVV10 is usually too narrow, so it needn't be nearer the real one than the gap without."], "structure": {"cell": {"a": 5.627, "c": 11.143}, "sites": [["Zn", "4d", 0, 0.5, 0.25], ["Sn", "2a", 0, 0, 0], ["Se", "8i", 0.229, 0.229, 0.378]], "relaxed_in": "r²SCAN+rVV10", "starting_structure": "a calculated one, made by putting other elements into a structure from the Materials Project or the Crystallography Open Database and relaxing it with the learned potential PET-OMat"}, "values": {"largest_r_pm_per_V": 5.04, "largest_n3r_pm_per_V": 95.8, "largest_n3r_over_the_permittivity_along_the_field_pm_per_V": 9.64, "of_the_largest_r": {"light_polarised": "at θ = 56° from z and φ = 45° from x", "field": "at θ = 52° from z and φ = 45° from x", "electrons_part_pm_per_V": 4.72, "ions_part_pm_per_V": 0.32, "clamped_permittivity_along_the_field": 10.0, "vibrations_that_give_most": [{"frequency_cm-1": 114, "part_pm_per_V": 0.65, "kinetic_energy": "60% on Se and 39% on Sn"}, {"frequency_cm-1": 223, "part_pm_per_V": -0.54, "kinetic_energy": "61% on Se and 38% on Sn"}]}, "r_pm_per_V": {"r63": 4.52, "r41": 4.28}, "electrons_parts_pm_per_V": {"r63": 4.17, "r41": 4.05}, "ions_parts_pm_per_V": {"r63": 0.35, "r41": 0.23}, "refractive_indices_for_light_polarised": {"across c": 2.657, "along c": 2.697}}, "ground_state": {"method": "r²SCAN+rVV10", "program": "dft", "energy_above_hull_meV_per_atom": 25, "magnetic_order": "none"}, "notes_on_the_results": {"notes": ["The electrons' response keeps r²SCAN's own gap, which is about 1.5 eV on its k-mesh, though a mesh can miss the band edges. The cell is clamped, as above its acoustic resonances, so the part that a piezoelectric strain adds is left out.", "The product n³r is largest for about the same light and field as r.", "The ratio of n³r to the clamped permittivity along the field is largest for about the same light and field as n³r. That permittivity is 9.89."]}, "run_times": {"this_property": ["r²SCAN DFPT Raman tensors and χ⁽²⁾ with their ground state (7 atoms, 4×4×4 k-mesh, 7×7×7 k-mesh for the density and further k-points of its own for the field's response): 6.6 min on 16 vCPUs (Intel Xeon).", "r²SCAN+rVV10 finite-difference Γ-point phonons with their ground state (7 atoms, 147 k-points): 63 s on 16 vCPUs (Intel Xeon).", "r²SCAN DFPT permittivity and Born charges with their ground state (7 atoms, 147 k-points, further k-points of its own for the field's response): 22 s on 16 vCPUs (AMD EPYC).", "Together these used 2.1 vCPU-hours."]}}